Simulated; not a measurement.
{"formula": "YRuGe", "space_group": "I4/mmm", "property": "plasma frequency and Fermi velocity", "method": {"name": "r²SCAN", "program": "The DFT code and BoltzTraP2 26.3.1", "known_error": "In our tests on 28 metals, its plasma frequencies missed the measured ones by 13% in the median and were mostly too high, most of all in the magnets Fe and FeSn, at 1.7 and 2.6 times the measured."}, "notes": ["BoltzTraP2 interpolated the bands from 161 irreducible k-points. The sums over the Fermi surface are at 300 K, without spin–orbit coupling. The plasma frequency is Drude's, unscreened. All electrons are taken to have one mean free path λ, which isn't calculated. Correlations that make electrons heavier are left out."], "values": {"plasma_frequency_eV": 2.74, "rms_fermi_velocity_1e5_m_per_s": 3.95, "resistivity_times_mean_free_path_1e-16_ohm_m2": 27.4, "lowest_plasma_frequency_eV": 1.62, "highest_plasma_frequency_eV": 3.16, "resistivity_times_mean_free_path_along_best_axis_1e-16_ohm_m2": 21.4, "resistivity_times_mean_free_path_along_worst_axis_1e-16_ohm_m2": 62.3}, "structure": {"cell": {"a": 4.204, "c": 13.449}, "sites": [["Y", "4e", 0, 0, 0.147], ["Ru", "4c", 0, 0.5, 0], ["Ge", "4e", 0, 0, 0.388]], "relaxed_in": "r²SCAN", "starting_structure": "a calculated one from the Open Quantum Materials Database"}, "ground_state": {"method": "r²SCAN", "program": "dft", "energy_above_hull_meV_per_atom": 0, "magnetic_order": "none"}, "notes_on_the_results": {"notes": ["The plasma frequency is 3.16 eV in the ab plane and 1.62 along c, with a root mean square of 2.74. On their own k-mesh, these sums have 0.37 states per eV and atom at the Fermi level.", "The resistivity times λ is 21.4 × 10⁻¹⁶ Ω m² in the ab plane and 62.3 along c, with a harmonic mean of 27.4."]}, "run_times": {"this_property": ["r²SCAN single point with band energies, 2 runs (6 atoms, 400 k-points): 18 s (bands at 87 k-points) and 20 s (bands at 161 k-points) on 4 vCPUs (AMD EPYC).", "r²SCAN single point with band energies (6 atoms, 400 k-points, bands at 320 k-points): 9 s on 16 vCPUs (AMD EPYC).", "BoltzTraP2, band interpolation and Boltzmann transport, 2 runs (6 atoms, 5 bands): 5 s (87 irreducible k-points) and 5 s (161 irreducible k-points) on 4 vCPUs (AMD EPYC).", "Together these used 5.6 vCPU-minutes."]}}